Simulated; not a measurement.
{"formula": "Sc6Ru2Bi", "space_group": "Immm", "property": "plasma frequency and Fermi velocity", "method": {"name": "r²SCAN", "program": "The DFT code and BoltzTraP2 26.3.1", "known_error": "In our tests on 28 metals, its plasma frequencies missed the measured ones by 13% in the median and were mostly too high, most of all in the magnets Fe and FeSn, at 1.7 and 2.6 times the measured."}, "notes": ["BoltzTraP2 interpolated the bands from 1728 irreducible k-points. The sums over the Fermi surface are at 300 K, without spin–orbit coupling. The plasma frequency is Drude's, unscreened. All electrons are taken to have one mean free path λ, which isn't calculated. Correlations that make electrons heavier are left out."], "structure": {"cell": {"a": 8.896, "b": 9.05, "c": 9.757}, "sites": [["Sc", "8l", 0, 0.2826, 0.2379], ["Sc", "8m", 0.188, 0, 0.1704], ["Sc", "8n", 0.2887, 0.3155, 0], ["Ru", "4g", 0, 0.1664, 0], ["Ru", "4i", 0, 0, 0.3677], ["Bi", "2b", 0, 0.5, 0.5], ["Bi", "2d", 0.5, 0, 0.5]], "relaxed_in": "r²SCAN", "starting_structure": "a calculated one from the Alexandria database"}, "values": {"plasma_frequency_eV": 1.62, "rms_fermi_velocity_1e5_m_per_s": 1.53, "resistivity_times_mean_free_path_1e-16_ohm_m2": 32.4, "lowest_plasma_frequency_eV": 1.49, "highest_plasma_frequency_eV": 1.85, "resistivity_times_mean_free_path_along_best_axis_1e-16_ohm_m2": 28.6, "resistivity_times_mean_free_path_along_worst_axis_1e-16_ohm_m2": 34.8}, "ground_state": {"method": "r²SCAN", "program": "dft", "energy_above_hull_meV_per_atom": 79, "magnetic_order": "none"}, "notes_on_the_results": {"notes": ["The plasma frequency is 1.85 eV along b, 1.50 along a and 1.49 along c, with a root mean square of 1.62. On their own k-mesh, these sums have 0.94 states per eV and atom at the Fermi level.", "The resistivity times λ is 28.6 × 10⁻¹⁶ Ω m² along b, 34.6 along a and 34.8 along c, with a harmonic mean of 32.4."]}, "run_times": {"this_property": ["r²SCAN single point with band energies, 10 runs (18 atoms, 108 k-points): from 22 s (bands at 38 k-points) to 2.1 min (bands at 621 k-points) on 16 vCPUs, summing to 11 min.", "BoltzTraP2, band interpolation and Boltzmann transport, 5 runs (18 atoms, 10 bands): from 3 s (38 irreducible k-points) to 16 s (1,728 irreducible k-points) on 4 vCPUs (Intel Xeon), summing to 30 s.", "Together these used 3.0 vCPU-hours."]}}